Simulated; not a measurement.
{"formula": "AgCuHgF6", "space_group": "P4_2nm", "property": "relaxed structure and formation energy", "method": {"name": "r²SCAN", "program": "dft", "known_error": "On oxides and halides in our tests, it missed measured formation enthalpies by 0.07 eV per atom and volumes by 1% on average. Its competing phases and elements may have used any of our builds. Put on one zero, their energies agreed within 0.13 meV per atom in nine of ten, but about one magnetic run in fifty ended in another state."}, "notes": ["A learned potential took the relaxation's first steps, and DFT finished it. No distortion of lower symmetry was looked for, except any that an order of spins or orbitals brings, so the crystal may be unstable against one.", "The values with spin–orbit coupling rest on a further run, with no atom moved and the spins started along c. All the others leave it out.", "The hull is built from a list of measured and predicted phases of these elements, in the same method. Most of those were relaxed by a learned potential and then loosely by DFT, which in a few left the potential's cell as it was.", "In our tests the cohesive energies of 22 transition metals missed by 0.4 eV per atom on average, and a compound carries its elements' errors in proportion.", "A label such as F1 counts that element's sites, in the structure's order.", "The formation energy is relative to fcc Ag, fcc Cu, solid Hg and F₂ molecules.", "Our list of phases has no other structure of this formula, so none was compared.", "r²SCAN can choose the wrong magnetic order, or give one to a crystal that really has none."], "caution": "Some of these results are doubtful; see the notes after them.", "structure": {"cell": {"a": 4.99, "c": 10.2}, "sites": [["Ag", "2a", 0, 0, 0], ["Cu", "2a", 0, 0, 0.3372], ["Hg", "2a", 0, 0, 0.6717], ["F", "4c", 0.184, 0.184, 0.1943], ["F", "4c", 0.1834, 0.1834, 0.4783], ["F", "4c", 0.23, 0.23, 0.836]], "relaxed_in": "r²SCAN", "before_relaxation": {"source": "a calculated one from the Alexandria database", "space_group": "P4_2nm", "cell": {"a": 5.073, "c": 10.342}, "sites": [["Ag", "2a", 0, 0, 0], ["Cu", "2a", 0, 0, 0.3372], ["Hg", "2a", 0, 0, 0.6717], ["F", "4c", 0.1818, 0.1818, 0.191], ["F", "4c", 0.1844, 0.1844, 0.4802], ["F", "4c", 0.2254, 0.2254, 0.8384]]}}, "values": {"formation_energy_eV_per_atom": -1.568, "energy_above_hull_meV_per_atom": 32, "cohesive_energy_eV_per_atom": 2.96, "band_gap_eV": 0.31, "gap_is_direct": false, "least_direct_gap_eV": 0.42, "density_g_per_cm3": 6.36, "volume_Å3_per_atom": 14.11, "magnetic_order": "ferromagnetic", "kind_of_order_is_decided_in_this_method": true, "net_moment_μB_per_formula_unit": 2.0, "formation_energy_with_spin_orbit_eV_per_atom": -1.562, "band_gap_with_spin_orbit_eV": 0.29, "dimensions_of_bonding": 3, "is_polar": true, "nearest_neighbours_Å": {"Cu–F": 1.91, "Hg–F": 2.24, "Ag–F": 2.25}, "neighbours": {"Ag": "6 F (2 at 2.25, 2 at 2.33 and 2 at 2.37 Å) [AgF₆ octahedron, angles 66 to 103°]", "Cu": "6 F (2 at 1.91, 2 at 1.94 and 2 at 1.95 Å) [CuF₆ octahedron, angles 83 to 96°]", "Hg": "6 F (2 at 2.24, 2 at 2.33 and 2 at 2.36 Å) [HgF₆ octahedron, angles 67 to 103°]", "F1": "1 Cu at 1.95 Å, 1 Hg at 2.24 Å and 1 Ag at 2.37 Å", "F2": "1 Cu at 1.94 Å, 1 Ag at 2.25 Å and 1 Hg at 2.36 Å", "F3": "1 Cu at 1.91 Å, 1 Ag at 2.33 Å and 1 Hg at 2.33 Å"}, "shortest_distances_of_other_pairs_Å": {"Ag–Hg": 3.35, "Cu–Hg": 3.41, "Ag–Cu": 3.44}, "lowest_mixture_of_other_formulas": [{"formula": "Ag3CuF8", "space_group": "R-3m", "share_of_atoms": 0.444, "formation_energy_eV_per_atom": -1.467, "structure_is_by_analogy": true}, {"formula": "CuHgF4", "space_group": "I4/mcm", "share_of_atoms": 0.444, "formation_energy_eV_per_atom": -1.729, "structure_is_by_analogy": true}, {"formula": "HgF2", "space_group": "Fm-3m", "share_of_atoms": 0.111, "formation_energy_eV_per_atom": -1.614, "structure_is_from": "the Materials Project"}], "energy_above_that_mixture_meV_per_atom": 32}, "notes_on_the_results": {"notes": ["Through its 6 F, Ag shares edges with 1 Cu and 1 Hg, and corners with 4 Cu and 4 Hg. Through its 6 F, Cu shares edges with 1 Ag and 1 Hg, and corners with 4 Ag and 4 Hg. Through its 6 F, Hg shares edges with 1 Ag and 1 Cu, and corners with 4 Ag and 4 Cu.", "The band gap is indirect, from a point near k = (0.28, 0.22, 0) to A. Both edges of the gap belong to the minority spin. The least direct gap within one spin lies at A. Here k is in the reciprocal axes of the conventional cell.", "Spin–orbit coupling changes the gap by at most a third, and on average narrows the direct gaps by under a third of the least one, so the bands are taken not to be inverted by it.", "Without a U, the gap in r²SCAN of a compound with moments on an open d shell can be several times too narrow."]}, "run_times": {"relaxation_and_ground_state": ["The learned potential PET-MAD, first guess at the structure, which DFT may not use (18 atoms): 11 s on 4 vCPUs (Intel Xeon).", "r²SCAN single point, 6 runs (18 atoms): from 10 s (75 k-points, light settings) to 64 s (144 k-points, spin-polarised) on 4 vCPUs (Intel Xeon), summing to 2.8 min.", "r²SCAN single point, 7 runs (36 atoms, spin-polarised): from 24 s (32 k-points, light settings) to 62 s (72 k-points) on 16 vCPUs (Intel Xeon), summing to 4.2 min.", "r²SCAN relaxation (18 atoms, 144 k-points, spin-polarised, 8 steps): 49 s on 16 vCPUs (Intel Xeon).", "r²SCAN single point with band energies, 3 runs (18 atoms, spin-polarised): from 19 s (75 k-points, bands at 20 k-points) to 40 s (144 k-points, bands at 70 k-points) on 16 vCPUs (Intel Xeon), summing to 91 s.", "r²SCAN+SOC single point with band energies, 2 runs (18 atoms, 75 k-points): 26 s (with a search for the band edges over many further k-points) and 37 s (bands at 20 k-points) on 16 vCPUs (Intel Xeon).", "Together these used 2.2 vCPU-hours."]}}